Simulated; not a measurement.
{"step": "SiH2I2* → SiHI2* + H*", "covered_by": "iPr-amd*, 2 in the cell, or 1.3 a nm²", "abbreviations": {"iPr-amd": "N,N'-diisopropylacetamidinate, C8H17N2"}, "face": "CoSi(100)", "about": "Part of a network of reactions for the thermal atomic layer deposition of CoSi on itself. The slab was cut from the crystal at rev-vdW-DF2's lattice (a = 4.419 Å), and is 7.5 Å thick, with its lowest 50% of atoms held and Co and Si outermost. In rev-vdW-DF2 it had the lowest surface energy, by only 1 to 3%, of 29 endings of 6 low-index faces that aren't polar, each in its smallest cell, at chemical potentials midway between those of the film's equilibria with its two neighbouring solids. In rev-vdW-DF2's tests of this slab with Cl, CO and an adatom, a finer k-mesh than the energies' moved an energy of adsorption by up to 0.008 eV (0.5%), a wider cell (where the site was the same) by 0.005 eV (0.3%), and more held layers by 0.01 eV (0.7%), where the percentages are of those energies' mean size. The clean slab has no moment in rev-vdW-DF2, but r²SCAN+rVV10 has a magnetic state that is 20 meV an atom lower, which isn't used.", "method": "Plane-wave PAW DFT in our DFT code. rev-vdW-DF2 made the structures and vibrations, from starts that learned potentials proposed, and r²SCAN+rVV10, optB88-vdW and RPBE are single points on those structures. optB88-vdW is close kin to rev-vdW-DF2, so their agreement shows little. RPBE has no dispersion, so it binds large fragments too weakly, to the slab and to each other. A star marks what is adsorbed. Energies are electronic, with no zero-point energy unless they say so. PET-MAD ran with D3 dispersion. The slab is Co64Si64, with its lowest 64 atoms held, in a cell of 1.56 nm² by 25 Å, with a dipole correction. Its k-mesh is 2×2 shifted for structures and 2×2 shifted for energies, which are extrapolated from a Gaussian smearing of 0.2 eV. Each energy had a search for lower electronic states. rev-vdW-DF2's also tested for a magnet, and the other methods have spin only where it found one. In a bond or a structure the slab's atoms are marked (s) and the layer's (l), and z is from the slab's highest atom under the layer alone. Atoms count as bonded within 1.22 times the sum of their covalent radii plus 0.1 Å, and hollows of different stacking aren't told apart. Wavenumbers are with the slab held still, so by the reduced mass the stretch of a bond to one of its atoms is too low, by up to about half where that atom is much the lighter. The layer is held still too, so the stretch of a heavy atom's bond to one of its light atoms can be several times too low. The layer's copies are spectators, and whatever the equation names is added to them. Every structure has that same count, which stay whole on the slab but are arranged anew, and its energy is taken against the layer alone, as its own search arranged it, which needn't be the lowest way. What is added can squeeze the spectators into the rest of a small cell, which can cost more than on a wide face at this coverage. Only a metal atom that is added, bare or in a complex, may bond to spectators, and not if one of its ligands is their like. Any other bond to one counts as another species, and so as another step. Whether such a layer would form, or last at a process's temperature, isn't tested here. Each reactant and product is at its lowest found, in a cell of its own with the whole layer. But SiH2I2* was sought by landing the free molecule, so a lower form may lie behind a barrier. A path may pass through such a form, and the values still count from the given one.", "the_layer_alone_in_rev-vdW-DF2": {"copies_by_their_bonds": {"N to 1 Co; N to 1 Si": 2}}, "search": "The learned potential PET-MAD began 18 scans and 40 guesses with the bonds half made, tried tops in 64 further arrangements of the spectators, and refined the lowest. DFT tried 3 of its lowest paths, and a lower one may exist. Moves between sites, of the spectators too, are taken to be faster than the step.", "known_errors": ["Against 15 barriers of small molecules on Ru, Rh, Ir and NiAl, derived from measurements (three are those of functionals that match molecular beams, one of them RPBE), the mean absolute error was 0.41 eV (46% of the mean size) in rev-vdW-DF2, 0.50 (55%) in r²SCAN+rVV10, 0.35 (39%) in optB88-vdW and 0.16 (18%) in RPBE. On average rev-vdW-DF2 put the 7 from the gas 0.56 eV (77%) too low, the 5 splittings on the surface 0.29 eV (31%) too low and the 3 recombinations 0.28 eV (22%) too high. In rev-vdW-DF2, 29 differences between them of over 0.2 eV (0.87 on average) were 58% off, and 86% had the right sign. So rev-vdW-DF2 missed our pass mark (0.2 eV and 25%, with differences under 50% off and 85% right in sign). RPBE met it. Trends between faces are barely tested. No measured case had a halogen, a precursor or a large ligand, or was on Mo or a silicide.", "That check is of clean faces. Among spectators only two values were checked, water's binding among O on Ru and CO's barrier to burning among O on Rh (with 0.44 of a layer, against the measured 0.5), and the mean absolute error was 0.18 eV (20% of the mean size) in rev-vdW-DF2, 0.33 (37%) in r²SCAN+rVV10, 0.18 (21%) in optB88-vdW and 0.27 (30%) in RPBE. These are too few for a pass.", "A lower arrangement may exist. A fragment that is no step's reactant has seldom had such a start.", "Of 161 random states and tops on covered faces, a search twice as long from another seed found one lower by over 0.1 eV for 29 (18%), by 1.12 eV at most, and only a higher one for 25. It found one for 1 of the 2 that had none.", "In 14 random cases with no spin in the narrower cells, VASP's r²SCAN+rVV10 gave the saddles' heights over their two ends within 0.008 eV of this program's on average (1.0% of their mean size), and 0.04 eV at worst."], "outcome": "The top is a saddle that was converged on DFT's forces, with a negative curvature along its mode. DFT relaxations from its two sides gave the structures before and after it. Those could stop at 0.05 eV/Å, so either may be a shelf and no true minimum.", "top_above_the_reactants_eV": {"covered": {"rev-vdW-DF2": 0.2, "r²SCAN+rVV10": 0.22, "optB88-vdW": 0.22, "RPBE": 0.24, "range": "0.04 eV, 18% of their mean size (0.02 eV without RPBE)"}, "clean": {"rev-vdW-DF2": 0.61, "r²SCAN+rVV10": 0.73, "optB88-vdW": 0.56, "RPBE": 0.61}}, "top_above_the_free_molecule_eV": {"covered": {"rev-vdW-DF2": -1.9, "r²SCAN+rVV10": -2.16, "optB88-vdW": -1.87, "RPBE": 0.03, "range": "2.19 eV, 147% of their mean size (0.29 eV without RPBE)", "signs": "too near zero to tell"}, "clean": {"rev-vdW-DF2": -1.89, "r²SCAN+rVV10": -2.0, "optB88-vdW": -1.84, "RPBE": -0.61}}, "top_above_the_products_eV": {"covered": {"rev-vdW-DF2": 0.8, "r²SCAN+rVV10": 0.76, "optB88-vdW": 0.7, "RPBE": 0.6, "range": "0.20 eV, 28% of their mean size (0.10 eV without RPBE)"}, "clean": {"rev-vdW-DF2": 0.84, "r²SCAN+rVV10": 1.01, "optB88-vdW": 0.65, "RPBE": 0.77}}, "reaction_energy_eV": {"covered": {"rev-vdW-DF2": -0.6, "r²SCAN+rVV10": -0.54, "optB88-vdW": -0.48, "RPBE": -0.37, "range": "0.23 eV, 46% of their mean size (0.12 eV without RPBE)", "signs": "agree"}, "clean": {"rev-vdW-DF2": -0.23, "r²SCAN+rVV10": -0.28, "optB88-vdW": -0.1, "RPBE": -0.15}}, "rise_of_the_top_from_the_clean_face_eV": {"rev-vdW-DF2": 0.0, "r²SCAN+rVV10": -0.16, "optB88-vdW": -0.03, "RPBE": 0.64, "range": "0.80 eV, 386% of their mean size (0.16 eV without RPBE)", "signs": "differ, but only by RPBE's"}, "entrance": "PET-MAD pressed the molecule through the layer onto the slab and lifted it off in several ways, and DFT relaxed only the highest point of the lowest one or two, with the height of its centre held and springs that keep its bonds from stretching far, which can raise it. A point whose layer then moved by over 0.8 Å is passed over, so the easiest way in may be lower. It lay 5.9 Å from the slab, and at -0.27 eV against the free molecule in rev-vdW-DF2. So no clear barrier over the gas was seen, but the potential may hide one further in. The layer moved by up to 0.3 Å in that relaxation, so a point further in may lie higher.", "rates": {"about": "By transition-state theory, at kT/h over the highest in free energy of the top and the two sides, with no tunnelling, diffusion or count of equivalent paths. Where two fragments meet, a constant is per site, and is to be multiplied by both coverages. The adsorbate's atoms vibrate harmonically on a rigid slab, with imaginary modes and those under 50 cm⁻¹ raised to that, which understates the entropy of what is loosely bound. They leave out the layer's own vibrations and the entropy of its arrangements.", "°C": [200, 300, 400], "forward": {"rev-vdW-DF2_zero_point_change_to_the_top_eV": -0.06, "rev-vdW-DF2_prefactor_over_the_top_at_300_°C_per_s": "1.2e+13", "log10_rate_constant_per_s": {"rev-vdW-DF2": [11.5, 11.8, 12.0], "r²SCAN+rVV10": [11.2, 11.6, 11.9], "optB88-vdW": [11.3, 11.6, 11.9], "RPBE": [11.1, 11.5, 11.8], "range": [0.4, 0.3, 0.2], "range_without_RPBE": [0.3, 0.2, 0.1]}}, "backward": {"rev-vdW-DF2_zero_point_change_to_the_top_eV": 0.02, "rev-vdW-DF2_prefactor_over_the_top_at_300_°C_per_s": "2.4e+12", "log10_rate_constant_per_s": {"rev-vdW-DF2": [3.6, 5.1, 6.2], "r²SCAN+rVV10": [4.0, 5.5, 6.5], "optB88-vdW": [4.7, 6.0, 7.0], "RPBE": [5.7, 6.9, 7.7], "range": [2.1, 1.8, 1.5], "range_without_RPBE": [1.1, 0.9, 0.8]}}, "from_the_gas": {"about": "Of an ideal gas that is trapped at every collision, and then either leaves or takes this step, on 15 sites a nm². It assumes a free way to where the path begins, which may be a ready hole in the layer, so the real chance may be orders of magnitude lower.", "collisions_per_site_and_s_at_10_Pa": [4800.0, 4400.0, 4000.0], "log10_chance_per_collision_if_the_way_in_is_free": {"rev-vdW-DF2": [0.0, 0.0, 0.0], "r²SCAN+rVV10": [0.0, 0.0, 0.0], "optB88-vdW": [0.0, 0.0, 0.0], "RPBE": [-4.8, -4.7, -4.5], "range": [4.8, 4.7, 4.5], "range_without_RPBE": [0.0, 0.0, 0.0]}}}, "in_rev-vdW-DF2": {"apart": {"SiH2I2*": "Si to 1 Co; H to 1 Co; I to 1 Co", "H*": "H to 1 Co and 1 Si", "SiHI2*": "I to 1 Co (×2); Si to 2 Co and 2 Si; H to 1 Co"}, "along_the_path": {"before": {"eV_against_the_top_on_the_structures_mesh": -0.2, "parting_Si2–H3_Å": 1.83, "bonded": "Si to 1 Co; H to 1 Co; I to 1 Co"}, "top": {"eV_against_the_top_on_the_structures_mesh": 0.0, "parting_Si2–H3_Å": 2.61, "bonded": "Si to 1 Co; H to 1 Co; I to 1 Co"}, "after": {"eV_against_the_top_on_the_structures_mesh": -0.07, "parting_Si2–H3_Å": 2.89, "bonded": "Si to 1 Co; H to 2 Co; I to 1 Co"}}, "at_the_top": {"bonds_to_the_slab_Å": {"Si2–Co(s)": [2.21], "H3–Co(s)": [1.55], "I5–Co(s)": [2.58]}, "own_bonds_Å": {"I1–Si2": 2.58, "Si2–H4": 1.51, "Si2–I5": 2.67}, "bader_charge_e": -0.39, "bader_charges_e": {"I1": -0.49, "Si2": 1.29, "H3": -0.22, "H4": -0.64, "I5": -0.33}, "work_function_eV": {"the_layer_alone": 3.44, "with_it": 3.88}, "wavenumbers_cm-1": "410i 35 53 56 73 94 119 222 250 343 449 610 714 1702 2042", "to_the_nearest_spectators_Å": ["I1–H(l) 2.88", "I1–H(l) 2.90"], "structure_Å": "I1 0.00 0.00 4.17; Si2 -1.25 0.52 1.97; H3 0.85 1.36 0.67; H4 -2.28 1.42 2.61; I5 -2.71 -1.69 2.26; Co(s) -0.46 0.94 -0.04; Co(s) -3.57 -2.11 -0.13; H(l) 1.06 2.34 2.88; H(l) 2.37 -1.38 3.22"}}, "notes": ["Some of the clean face's values are from a cell of another width.", "On the clean face, the Si–H distance is already 2.03 Å in the minimum before the saddle, which is past what counts as a bond. "], "doubts": ["Some of these results are doubtful; see the notes after them."], "notes_on_the_results": {"doubts": ["In rev-vdW-DF2 1 of 4 starts of SiH2I2* on the clean face didn't stay as they were. The lowest of those became SiHI2* + H*, 0.06 eV below the given state, which may be short-lived.", "On PET-MAD 35 of 112 starts of SiH2I2* on the clean face broke up, so it may split as it lands. Its state is only the lowest that stayed whole.", "SiHI2* is 0.35 eV higher in rev-vdW-DF2 in the lowest pose found with no bond past the usual limit."]}, "run_times": ["a search for a fragment's layers with the learned potential PET-MAD (236 atoms): 4,004 s on 16 vCPUs (AMD EPYC).", "anneals by molecular dynamics, and relaxations with a learned potential, and not DFT (182 atoms): 47 s on one shared H100.", "relaxations with a learned potential, and not DFT (182 atoms): 3 s on one shared H100.", "rev-vdW-DF2 relaxation of a slab in our DFT code, 4 runs (182 atoms): 355 to 525 s each on 16 vCPUs (AMD EPYC).", "rev-vdW-DF2 single point on a slab in our DFT code, with a search for lower electronic states, 3 runs (182 to 187 atoms): 168 to 2,221 s each on 16 vCPUs (AMD EPYC, Intel Xeon).", "a search for a fragment's poses with the learned potential PET-MAD (133 atoms): 1,487 s on 16 vCPUs (AMD EPYC).", "a search for a step's saddles with the learned potential PET-MAD, 2 runs (133 to 187 atoms): 1,823 to 2,128 s each on 16 vCPUs (AMD EPYC, Intel Xeon).", "a search for a fragment's poses among spectators with the learned potential PET-MAD (187 atoms): 2,267 s on 16 vCPUs (Intel Xeon).", "rev-vdW-DF2 search for a saddle and its ends in our DFT code, with the learned potential PET-MAD choosing the steps (187 atoms): 4,645 s on 16 vCPUs (Intel Xeon).", "r²SCAN+rVV10 single point on a slab in our DFT code, with a search for lower electronic states, 2 runs (182 to 187 atoms): 328 to 472 s each on 16 vCPUs (AMD EPYC).", "optB88-vdW single point on a slab in our DFT code, with a search for lower electronic states, 2 runs (182 to 187 atoms): 71 to 75 s each on 16 vCPUs (AMD EPYC).", "RPBE single point on a slab in our DFT code, with a search for lower electronic states, 2 runs (182 to 187 atoms): 44 to 58 s each on 16 vCPUs (AMD EPYC, Intel Xeon).", "rev-vdW-DF2 force constants of an adsorbate by finite differences in our DFT code (187 atoms): 943 s on 16 vCPUs (AMD EPYC)."]}